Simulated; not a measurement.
{"formula": "AsF5", "space_group": "P6_3/mmc", "property": "band gap under pressure", "method": {"name": "r²SCAN+rVV10, from cells of slightly less and more volume with the shape and atoms relaxed, at 0 K", "program": "dft", "known_error": "In our tests of r²SCAN on nine mostly stiff crystals without moments, the gap's dE/d ln V was on average 1.0 eV from the measured one and its dE/dP 7 meV per GPa, though a soft crystal's error per GPa can be many times that."}, "notes": ["Its molecules, chains or layers are only weakly bound to one another, so the modulus, and any slope per GPa, is rough.", "The remaining notes are on the crystal's structure and ground state.", "In a crystal of molecules, the gap in r²SCAN+rVV10 was typically 35 to 45% narrower than by G₀W₀ in our tests."], "caution": "Some of these results are doubtful; see the notes after them.", "values": {"gap_slope_with_pressure_meV_per_GPa": -25.2, "gap_slope_with_log_volume_eV": 0.4, "least_direct_gap_slope_with_log_volume_eV": 0.4, "hydrostatic_bulk_modulus_GPa": 15.8}, "structure": {"cell": {"a": 5.571, "c": 6.125}, "sites": [["As", "2c", "1/3", "2/3", 0.25], ["F", "4f", "1/3", "2/3", 0.5307], ["F", "6h", 0.1597, 0.3194, 0.25]], "relaxed_in": "r²SCAN+rVV10", "starting_structure": "a measured one from the Crystallography Open Database"}, "ground_state": {"method": "r²SCAN+rVV10", "program": "dft", "energy_above_hull_meV_per_atom": 0, "band_gap_eV": 5.93, "magnetic_order": "none"}, "notes_on_the_results": {"notes": ["With 2% less and more volume (steps of 0.02 in ln V), and the shape and atoms relaxed, the pressure changes by +0.35 and −0.29 GPa, which is a bulk modulus of 15.8 GPa. Each 1% of volume changes a by 0.32% and c by 0.36%.", "The r²SCAN+rVV10 gap changes by −7 meV when squeezed and by +9 meV when stretched, so dE/d ln V is 0.40 eV and dE/dP is −25.2 meV per GPa.", "The gap stays direct, so the least direct gap has nearly the same slope.", "A slope of under 1 eV in the volume is within the method's error, so even its sign is unsure.", "The remaining notes are on the crystal's structure and ground state.", "Its volume ends 11% smaller than in the measured structure from which it began. The calculation leaves out thermal and zero-point expansion.", "Only estimates put some other structures of this formula higher, so one may still be lower. They rest partly on a stored DFT result in the DFT code's r²SCAN+rVV10, and partly on a structure that a learned potential relaxed, and DFT didn't."]}, "run_times": {"this_property": ["r²SCAN+rVV10 relaxation in a fixed cell, 5 runs (12 atoms, 294 k-points): from 6 s (1 step) to 8 s (3 steps) on 16 vCPUs (AMD EPYC), summing to 35 s.", "r²SCAN+rVV10 single point with band energies, 3 runs (12 atoms, 4×4×4 k-mesh): from 7 s (bands at 39 k-points) to 8 s (bands at 40 k-points) on 4 vCPUs (AMD EPYC), summing to 23 s.", "Together these used 11 vCPU-minutes."]}}